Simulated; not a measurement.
{"formula": "Ba3SrSb2O9", "space_group": "P-3m1", "property": "Bader charges", "method": {"name": "r²SCAN, with Bader's analysis of the density", "program": "our DFT code", "known_error": "In our tests on over 100 crystals, our DFT code's and VASP's mean charges of an element differed by 0.01 e in the median, and by about 0.3 e at most, in perchlorates, where our DFT code's match a calculation with all the electrons."}, "notes": ["A Bader charge is not an oxidation state: in a salt it's usually smaller, and in an alloy it also counts how the atoms share the space.", "Our own script averages the atoms' charges, and gives any maximum of the density on a bond between two like atoms of a non-metal or metalloid to those atoms.", "The values leave out spin–orbit coupling.", "The remaining notes are on the crystal's structure and ground state.", "The gap in r²SCAN is typically 20 to 30% too narrow, by our tests."], "caution": "The crystal's structure or ground state is in some doubt; see the notes after the results.", "structure": {"cell": {"a": 5.961, "c": 7.471}, "sites": [["Ba", "1a", 0, 0, 0], ["Ba", "2d", "1/3", "2/3", 0.3303], ["Sr", "1b", 0, 0, 0.5], ["Sb", "2d", "1/3", "2/3", 0.8395], ["O", "3e", 0.5, 0, 0], ["O", "6i", 0.1775, 0.8225, 0.6974]], "relaxed_in": "r²SCAN", "starting_structure": "a calculated one from the Alexandria database"}, "values": {"mean_charges_e": {"Ba": 1.6, "Sr": 1.58, "Sb": 3.0, "O": -1.38}, "mean_basin_volumes_Å3": {"Ba": 23.4, "Sr": 14.5, "Sb": 9.1, "O": 14.1}}, "ground_state": {"method": "r²SCAN", "program": "our DFT code", "energy_above_hull_meV_per_atom": 24, "magnetic_order": "none"}, "notes_on_the_results": {"notes": ["The remaining notes are on the crystal's structure and ground state.", "The crystal lies 24 meV per atom above another structure of this formula, a measured one (COD 2104083) in space group P-1."]}, "run_times": {"this_property": ["Our DFT code, r²SCAN single point with Bader charges (15 atoms, 240 k-points): 17 s on 4 vCPUs (AMD EPYC)."]}}